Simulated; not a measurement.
{"material": "Pm-3m YPt₃(110) on Imm2 Cu₂GeTe₃(010)", "family": "joints between two conductors", "design": {"substrate": "Cu2GeTe3", "film": "YPt3", "fit": 1}, "method": "One abrupt interface between two stoichiometric slabs in vacuum, at 0 K, with the film strained to the substrate. Each crystal was relaxed beforehand in r²SCAN+rVV10 in VASP. The learned potential PET-MAD ranked its faces and endings, and with D3 chose the arrangement, and but for a ferromagnet set the film's thinning and inner displacements and each slab's far face, which DFT holds as they are. r²SCAN+rVV10 in our DFT code (PAW, 480 eV, dipole correction) relaxed up to 6 Å on each side of the interface, and the same atoms of each slab alone, for up to three pairs of endings. The values are those of the pair with the highest work of separation less what its two cuts cost in the potential.", "check_against_measurements": {"summary": "The works were compared with published values for 30 pairs. The 6 pairs of solid elements, whose values rest on estimated surface energies, were 0.27 J/m² off (root mean square), but the 24 of a metal on a carbide, nitride or boride, mostly measured as liquid drops and then raised by 28% (the median by which the solid metals' calculated surface energies exceed their liquids' measured surface tensions), were 1.3 J/m² too high on average, and their differences hardly beat predicting none (1.15 against 1.26 J/m²). The work functions of 41 faces, nearly all of elements, were 0.31 eV off, and 0.11 eV too low on average. Works between other compounds, and the distance, are unchecked. About a fifth of the library was added after this comparison: most of its magnets, ordered alloys and semimetals, every crystal of over 24 atoms, and those with Pr, Nd or a noble gas.", "properties": {"work of separation": {"bar": "missed, with an error in a change of 1.18 J/m², against a bar of 0.45 and 1.44 for predicting no change", "least_change_taken_as_resolved": "1.45 J/m²"}, "contact potential": {"bar": "missed, with an error in a change of 0.41 eV, against a bar of 0.30 and 0.82 for predicting no change", "least_change_taken_as_resolved": "0.45 eV"}}}, "known_limit": "Where a line on other endings gives only their values, their warnings weren't printed. Such an ending may have a field, charge in its bands, next to no gap or rearranged atoms, as about half of those in a test of junctions did.", "warnings": ["Nothing tests whether the two crystals would react, or whether this interface could be grown. Other faces, endings or oxygen contents can give very different values."], "substrate": {"formula": "Cu2GeTe3", "space_group": "Imm2", "lattice_lengths_A": [4.28, 12.592, 5.886], "face": "(010)", "cells_in_the_ending": 1, "outer_planes_before_relaxing": "CuTe, GeTe at 2.2 Å", "bare_work_function_eV": 4.63}, "film": {"formula": "YPt3", "space_group": "Pm-3m", "lattice_lengths_A": [4.088, 4.088, 4.088], "face": "(110)", "cells_in_the_ending": 1, "outer_planes_before_relaxing": "Pt₂, YPt at 1.4 Å, Pt₂ at 2.9 Å", "bare_work_function_eV": 4.8}, "fit": "1 cell of YPt₃(110) on 1 of Cu₂GeTe₃(010), with [001] along [100], in 25.2 Å² and 28 atoms; the film is strained by +4.7% and +1.8% in the plane and −2.1% along its normal", "values": {"work_of_separation_J_per_m2": 1.98, "shortest_distance_across_A": 2.51, "contact_potential_eV": 0.18}, "standard_errors": {}, "definitions": {"work_of_separation_J_per_m2": "The energy to part the interface into two relaxed slabs, with the film still strained.", "shortest_distance_across_A": "The shortest distance between an atom of the substrate and one of the film.", "contact_potential_eV": "The film's work function less the substrate's, on the bare faces that join."}, "search": ["the learned potential PET-MAD, with D3's dispersion, relaxed 32 placings of 3 pairs of endings, and has a work of separation of 2.07 J/m² for this one", "Cu₂GeTe₃ ends, before relaxing and in one cell of its face, in CuTe, GeTe at 2.2 Å", "YPt₃ ends, before relaxing and in one cell of its face, in Pt₂, YPt at 1.4 Å, Pt₂ at 2.9 Å"], "other_endings": ["in the same DFT with YPt₃ ending in Pt, YPt at 1.4 Å, Pt₂ at 2.9 Å, which ranks 0.26 J/m² behind: contact potential −0.41 eV and work of separation 1.79 J/m²", "in the same DFT with YPt₃ ending in YPt, Pt₂ at 1.4 Å, YPt at 2.9 Å, which ranks 0.40 J/m² behind: contact potential −1.26 eV and work of separation 1.58 J/m²"], "bonding": "shortest distance across 2.51 Å (Pt–Te, the film's atom first); contacts within 1.17 times their covalent radii and 0.7 Å of both atoms' shortest: Pt–Te 7.9 per nm² at 2.51–2.61 Å, Pt–Cu 11.9 per nm² at 2.64–3.07 Å, Y–Cu 4.0 per nm² at 3.17 Å", "structure": {"cell_A": [[4.28, 0.0, 0.0], [0.0, 5.886, 0.0], [0.0, 0.0, 35.84]], "symbols": "Te Cu Ge Te Cu Te Te Cu Ge Te Cu Te Y Pt Pt Pt Y Pt Pt Pt Y Pt Pt Pt Y Pt Pt Pt", "substrate_atoms": 12, "positions_from_the_learned_potential_A": [[2.13, 4.37, 6.75], [4.27, 5.49, 7.43], [2.14, 3.13, 9.0], [4.28, 1.5, 9.05], [0.0, 0.02, 11.13], [2.14, 4.54, 11.21], [0.01, 1.6, 13.11], [2.15, 2.98, 13.26], [0.0, 0.16, 15.26], [2.14, 4.4, 15.41], [2.14, 3.41, 17.84], [0.0, 1.84, 17.38], [2.14, 4.71, 29.09], [2.15, 1.76, 28.91], [0.0, 3.24, 27.82], [0.0, 0.28, 27.82], [2.14, 1.76, 26.24], [2.15, 4.71, 26.35], [0.01, 0.27, 24.87], [0.0, 3.25, 24.87], [2.14, 4.71, 23.45], [2.14, 1.77, 23.43], [0.0, 3.2, 22.11], [0.0, 0.31, 22.08], [2.14, 1.79, 20.55], [2.14, 4.74, 20.6], [4.27, 0.27, 19.34], [4.28, 3.51, 19.39]], "relaxed_positions_A": [[2.13, 4.37, 6.75], [4.27, 5.49, 7.43], [2.14, 3.13, 9.0], [4.28, 1.5, 9.05], [0.0, 0.02, 11.13], [2.14, 4.54, 11.21], [0.0, 1.59, 13.1], [2.14, 2.95, 13.23], [0.0, 0.16, 15.28], [2.14, 4.34, 15.4], [2.14, 3.48, 17.91], [-0.0, 1.87, 17.46], [2.13, 4.72, 29.14], [2.14, 1.77, 28.96], [-0.0, 3.26, 27.87], [-0.0, 0.3, 27.87], [2.14, 1.78, 26.29], [2.14, 4.73, 26.4], [0.0, 0.29, 24.92], [-0.0, 3.27, 24.92], [2.14, 4.72, 23.53], [2.14, 1.77, 23.46], [0.0, 3.23, 22.14], [0.0, 0.32, 22.13], [2.14, 1.8, 20.61], [2.14, 4.76, 20.71], [4.28, 0.28, 19.4], [4.28, 3.56, 19.45]], "largest_force_eV_per_A": 0.022}, "run_times": ["structure search with the learned potential PET-MAD and D3 (28 atoms): 111 s on 16 vCPUs (AMD EPYC).", "r²SCAN+rVV10 relaxation of a slab in our DFT code, 7 runs (12 to 28 atoms): 23 to 98 s each on 16 vCPUs (AMD EPYC, Intel Xeon).", "r²SCAN+rVV10 single point of a slab in our DFT code, 7 runs (12 to 28 atoms): 11 to 72 s each on 16 vCPUs (AMD EPYC, Intel Xeon)."]}